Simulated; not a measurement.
{"material": "amorphous B₀.₅Si₀.₅O₀.₇N₀.₇ on 4H-SiC", "family": "amorphous insulators on GaN and silicon carbide", "design": {"channel": "4H-SiC", "host": "B", "guest": "Si", "share": 0.5, "nitrogen": 0.5}, "what": "one cell of amorphous B₀.₅Si₀.₅O₀.₇N₀.₇", "formula": "B28N40O38Si28", "method": "Quenched from the melt with the learned potential PET-MAD, which also gave the vibrations, and relaxed with its cell in r²SCAN (our DFT code). The gap with vibrations is from one snapshot, so its difference from the gap at rest is noisy. A gap is at Γ. It passes over one filled level for every 20 anions, and up to as many empty ones that are spread over fewer than ten atoms. The optical permittivity is from r²SCAN in VASP.", "check_against_measurements": {"summary": "Barriers for holes were compared with 18 photoemission values from three groups, mostly of simple oxides on GaN. A change of insulator within one group's values was 0.63 eV off, against 1.03 eV for predicting no change, but among the metal oxides alone it was hardly better than predicting no change. Barriers for electrons failed the same check (1.6 eV off, no better than no change), and oxynitrides, the interface's own dipole and the other properties are unchecked.", "properties": {"barrier for holes": {"bar": "missed, with an error in a change of 0.63 eV, where 0.5 was allowed and predicting no change gives 1.03", "least_change_taken_as_resolved": "0.65 eV"}}, "failed": {"barrier for electrons": "an error in a change of 1.63 eV, against a bar of 0.50 and 1.60 for predicting no change"}}, "known_limit": "Against 12 measured cases on GaN and SiC, ten of this method's conduction edges were within about 0.8 eV, as often high as low. MgO's was about 3 eV too low, and that of an oxide of Al and Ti 1.5 eV too high. So a change in the barrier for electrons between insulators was no better than predicting none.", "caveats": ["By our own rule, a cell is partly crystallised if its cations' strongest Bragg peak is over half a perfect crystal's. Glassy ones have 0.15 to 0.4 of it, and some lie between.", "The hybrid's gaps of these glasses can miss those of real films by about 2 eV either way. Silica's is 9.9 eV against a measured 8.9 (Afanas'ev and Stesmans, 2000), and MgO's barriers on GaN are 2.3 eV for holes and 0.1 for electrons, against a measured 1.2 and 2.8 (Supardan and colleagues, 2019)."], "quench_ps": 13.8, "partly_crystallised": false, "density_g_cm3": 2.182, "optical_permittivity_zz": 2.856, "gap_ev": {"r2scan": 3.978, "hse06": 4.885, "dielectric_dependent_pbe0": 6.579, "dielectric_dependent_pbe0_with_vibrations": 6.435}, "cations": {"B": {"anions_around": 2.786, "median_bond_angstrom": 1.42}, "Si": {"anions_around": 3.964, "median_bond_angstrom": 1.668}}, "largest_force_left_ev_angstrom": 0.052, "structure_from_learned_potential": {"lattice_angstrom": [[11.979, 0.0, 0.0], [0.0, 11.979, 0.0], [0.0, 0.0, 11.979]], "sites_fractional": [["N", 0.9353, 0.0121, 0.3332], ["N", 0.8298, 0.9335, 0.8017], ["N", 0.2411, 0.9784, 0.6588], ["Si", 0.8373, 0.1138, 0.3753], ["O", 0.5238, 0.0866, 0.6322], ["B", 0.609, 0.3848, 0.5241], ["B", 0.5876, 0.4287, 0.2], ["O", 0.7524, 0.7283, 0.7946], ["O", 0.2125, 0.3442, 0.7991], ["O", 0.2325, 0.5118, 0.6467], ["O", 0.8712, 0.1458, 0.8816], ["B", 0.9123, 0.914, 0.0879], ["B", 0.077, 0.3377, 0.4577], ["N", 0.8999, 0.6027, 0.9434], ["B", 0.1356, 0.8003, 0.2813], ["B", 0.348, 0.9089, 0.6081], ["O", 0.8766, 0.1834, 0.4847], ["B", 0.4583, 0.7025, 0.0983], ["N", 0.5277, 0.6779, 0.9997], ["Si", 0.4556, 0.4822, 0.3953], ["B", 0.6995, 0.2356, 0.2442], ["O", 0.3892, 0.0882, 0.9875], ["N", 0.2412, 0.4762, 0.2529], ["O", 0.6223, 0.0442, 0.0314], ["N", 0.4818, 0.7836, 0.1759], ["B", 0.8062, 0.8294, 0.4882], ["N", 0.0603, 0.3992, 0.5527], ["N", 0.5177, 0.0827, 0.4026], ["Si", 0.5962, 0.3408, 0.8982], ["O", 0.7024, 0.406, 0.5821], ["O", 0.2001, 0.7365, 0.7449], ["N", 0.3579, 0.6234, 0.1087], ["B", 0.6064, 0.0323, 0.6901], ["Si", 0.0804, 0.6192, 0.1659], ["Si", 0.9817, 0.7001, 0.0126], ["O", 0.5275, 0.8195, 0.8559], ["O", 0.0548, 0.4892, 0.1964], ["N", 0.8024, 0.8455, 0.3737], ["Si", 0.1172, 0.5336, 0.5767], ["Si", 0.5875, 0.5517, 0.9949], ["Si", 0.2642, 0.6325, 0.992], ["Si", 0.9494, 0.8903, 0.8657], ["Si", 0.2963, 0.8085, 0.8043], ["N", 0.5249, 0.2235, 0.8516], ["O", 0.6946, 0.5576, 0.9133], ["B", 0.623, 0.0916, 0.122], ["Si", 0.2228, 0.5876, 0.3521], ["N", 0.8781, 0.2915, 0.6586], ["O", 0.3724, 0.5957, 0.3452], ["N", 0.3993, 0.8496, 0.7074], ["N", 0.8317, 0.4294, 0.0684], ["N", 0.1259, 0.6501, 0.0316], ["B", 0.1021, 0.2847, 0.0622], ["O", 0.6712, 0.321, 0.0079], ["Si", 0.0705, 0.7417, 0.6947], ["N", 0.2663, 0.9426, 0.8612], ["B", 0.1434, 0.418, 0.21], ["B", 0.0471, 0.0142, 0.2977], ["Si", 0.9693, 0.0984, 0.9633], ["O", 0.8037, 0.2167, 0.2901], ["O", 0.4693, 0.6396, 0.8065], ["O", 0.3327, 0.0172, 0.2955], ["Si", 0.4216, 0.5146, 0.8327], ["N", 0.6256, 0.1391, 0.2264], ["N", 0.1288, 0.2991, 0.178], ["O", 0.3684, 0.4398, 0.4873], ["B", 0.6092, 0.0575, 0.3278], ["O", 0.3587, 0.138, 0.502], ["N", 0.1604, 0.6927, 0.2644], ["O", 0.9177, 0.0281, 0.069], ["B", 0.8738, 0.185, 0.5973], ["B", 0.8765, 0.9079, 0.2986], ["N", 0.0708, 0.8475, 0.6015], ["N", 0.2985, 0.1394, 0.7885], ["B", 0.1117, 0.2245, 0.2718], ["Si", 0.2436, 0.386, 0.9205], ["N", 0.4782, 0.4454, 0.2573], ["Si", 0.33, 0.4259, 0.6167], ["N", 0.1475, 0.5943, 0.4598], ["Si", 0.8169, 0.0737, 0.7773], ["O", 0.8805, 0.089, 0.6568], ["Si", 0.301, 0.9913, 0.9849], ["O", 0.0546, 0.1921, 0.0107], ["B", 0.8691, 0.5111, 0.0108], ["B", 0.9583, 0.5231, 0.7243], ["B", 0.629, 0.2106, 0.7831], ["N", 0.6811, 0.1084, 0.7487], ["O", 0.4225, 0.4482, 0.714], ["O", 0.8808, 0.8748, 0.1903], ["N", 0.1201, 0.91, 0.2813], ["Si", 0.4945, 0.1596, 0.5187], ["O", 0.0008, 0.7795, 0.8073], ["O", 0.0289, 0.003, 0.8836], ["N", 0.0256, 0.6074, 0.6651], ["N", 0.6136, 0.911, 0.7022], ["B", 0.2673, 0.0244, 0.7684], ["Si", 0.2253, 0.2397, 0.7164], ["O", 0.3377, 0.2929, 0.9585], ["B", 0.7333, 0.3697, 0.0924], ["Si", 0.3948, 0.1886, 0.8904], ["O", 0.3112, 0.745, 0.9268], ["B", 0.5451, 0.8516, 0.2312], ["O", 0.9596, 0.6746, 0.1468], ["N", 0.7202, 0.0385, 0.3897], ["Si", 0.2194, 0.0057, 0.2306], ["N", 0.7943, 0.8176, 0.593], ["Si", 0.7741, 0.3841, 0.6958], ["N", 0.9407, 0.8366, 0.999], ["O", 0.5745, 0.4736, 0.4566], ["N", 0.3702, 0.9086, 0.4974], ["O", 0.6079, 0.5134, 0.1217], ["O", 0.0169, 0.4296, 0.7602], ["N", 0.6073, 0.9227, 0.2914], ["N", 0.0928, 0.2727, 0.3757], ["N", 0.2947, 0.5187, 0.907], ["N", 0.8351, 0.5129, 0.7386], ["B", 0.7074, 0.9254, 0.3562], ["B", 0.5121, 0.8592, 0.747], ["B", 0.1499, 0.9186, 0.6253], ["N", 0.5137, 0.4526, 0.922], ["Si", 0.7936, 0.608, 0.838], ["Si", 0.7461, 0.8449, 0.7203], ["N", 0.1184, 0.1023, 0.2568], ["O", 0.5501, 0.285, 0.5262], ["O", 0.2938, 0.2963, 0.6164], ["O", 0.2411, 0.966, 0.0989], ["N", 0.6812, 0.3214, 0.7848], ["N", 0.6758, 0.349, 0.2039], ["O", 0.1346, 0.3759, 0.9985], ["O", 0.0937, 0.2178, 0.6869], ["B", 0.5064, 0.7144, 0.8877], ["Si", 0.3679, 0.5278, 0.2114], ["Si", 0.3877, 0.0239, 0.4234], ["Si", 0.0136, 0.3284, 0.6702]]}, "structure_after_r2scan": {"lattice_angstrom": [[11.985, -0.057, -0.04], [-0.057, 11.881, -0.096], [-0.04, -0.096, 12.063]], "sites_fractional": [["N", 0.9387, 0.0181, 0.3298], ["N", 0.8272, 0.9319, 0.802], ["N", 0.2406, 0.9734, 0.6574], ["Si", 0.8414, 0.1185, 0.3764], ["O", 0.519, 0.084, 0.6369], ["B", 0.6074, 0.3826, 0.5282], ["B", 0.5899, 0.4317, 0.1994], ["O", 0.7504, 0.7253, 0.7918], ["O", 0.2119, 0.3439, 0.796], ["O", 0.232, 0.5117, 0.6445], ["O", 0.8706, 0.147, 0.8799], ["B", 0.912, 0.9164, 0.0867], ["B", 0.076, 0.3378, 0.4533], ["N", 0.9003, 0.603, 0.9449], ["B", 0.1379, 0.8004, 0.2847], ["B", 0.347, 0.903, 0.6084], ["O", 0.885, 0.184, 0.4873], ["B", 0.4599, 0.7041, 0.0981], ["N", 0.5277, 0.6804, 0.9995], ["Si", 0.4576, 0.4828, 0.3964], ["B", 0.7008, 0.2401, 0.2481], ["O", 0.3802, 0.0933, 0.9862], ["N", 0.2449, 0.4764, 0.2536], ["O", 0.5949, 0.0487, 0.044], ["N", 0.4818, 0.7842, 0.1788], ["B", 0.8105, 0.8324, 0.4882], ["N", 0.0584, 0.396, 0.5505], ["N", 0.5195, 0.0767, 0.4091], ["Si", 0.595, 0.3404, 0.8989], ["O", 0.7017, 0.4024, 0.586], ["O", 0.196, 0.7353, 0.7466], ["N", 0.3594, 0.6231, 0.1081], ["B", 0.6037, 0.0287, 0.6906], ["Si", 0.0839, 0.6213, 0.1661], ["Si", 0.9831, 0.7008, 0.0152], ["O", 0.5251, 0.8244, 0.8577], ["O", 0.0592, 0.4906, 0.1944], ["N", 0.8089, 0.849, 0.3743], ["Si", 0.1163, 0.5318, 0.5748], ["Si", 0.5877, 0.5534, 0.9951], ["Si", 0.266, 0.6339, 0.992], ["Si", 0.9467, 0.8888, 0.8652], ["Si", 0.294, 0.8079, 0.8049], ["N", 0.5229, 0.2219, 0.8504], ["O", 0.695, 0.559, 0.9149], ["B", 0.6058, 0.098, 0.1335], ["Si", 0.2253, 0.5872, 0.3539], ["N", 0.8777, 0.289, 0.6612], ["O", 0.3745, 0.5981, 0.3489], ["N", 0.3971, 0.8462, 0.7076], ["N", 0.834, 0.4258, 0.0649], ["N", 0.1281, 0.6526, 0.0328], ["B", 0.1049, 0.2859, 0.0586], ["O", 0.6683, 0.3202, 0.009], ["Si", 0.0677, 0.7413, 0.6931], ["N", 0.2636, 0.9427, 0.8591], ["B", 0.1473, 0.4189, 0.208], ["B", 0.0503, 0.0184, 0.2953], ["Si", 0.9681, 0.0997, 0.9609], ["O", 0.8049, 0.2222, 0.2947], ["O", 0.4712, 0.6408, 0.8073], ["O", 0.335, 0.0095, 0.2973], ["Si", 0.4223, 0.5153, 0.8321], ["N", 0.6234, 0.1445, 0.2371], ["N", 0.1336, 0.2999, 0.1728], ["O", 0.3697, 0.4418, 0.4873], ["B", 0.6118, 0.0584, 0.3342], ["O", 0.3574, 0.1322, 0.5022], ["N", 0.1647, 0.6927, 0.267], ["O", 0.9154, 0.0305, 0.0657], ["B", 0.8738, 0.1823, 0.5987], ["B", 0.8802, 0.9116, 0.2972], ["N", 0.0675, 0.844, 0.5988], ["N", 0.2968, 0.1391, 0.785], ["B", 0.117, 0.2266, 0.2661], ["Si", 0.2427, 0.3878, 0.9169], ["N", 0.4823, 0.4501, 0.2587], ["Si", 0.3299, 0.4263, 0.6147], ["N", 0.1469, 0.5911, 0.4586], ["Si", 0.8149, 0.0724, 0.7766], ["O", 0.8761, 0.0854, 0.6557], ["Si", 0.2988, 0.9897, 0.9839], ["O", 0.0565, 0.1924, 0.0071], ["B", 0.8704, 0.509, 0.0091], ["B", 0.9588, 0.5221, 0.7234], ["B", 0.6273, 0.2084, 0.7833], ["N", 0.6791, 0.1057, 0.7492], ["O", 0.4219, 0.4484, 0.713], ["O", 0.8795, 0.8785, 0.1887], ["N", 0.1196, 0.9102, 0.2797], ["Si", 0.4923, 0.1554, 0.5234], ["O", 0.9962, 0.7785, 0.8039], ["O", 0.027, 0.0024, 0.8826], ["N", 0.0243, 0.6055, 0.6623], ["N", 0.6113, 0.9066, 0.7009], ["B", 0.2654, 0.0231, 0.7664], ["Si", 0.2247, 0.2387, 0.7123], ["O", 0.3374, 0.297, 0.9546], ["B", 0.7345, 0.3692, 0.0915], ["Si", 0.3918, 0.1896, 0.8884], ["O", 0.3121, 0.7473, 0.9273], ["B", 0.5493, 0.8517, 0.2322], ["O", 0.9633, 0.6776, 0.1486], ["N", 0.7245, 0.0418, 0.3937], ["Si", 0.2223, 0.0035, 0.2297], ["N", 0.7933, 0.8165, 0.5914], ["Si", 0.7742, 0.3814, 0.6989], ["N", 0.9416, 0.8371, 0.9987], ["O", 0.5751, 0.4707, 0.4601], ["N", 0.369, 0.9012, 0.4983], ["O", 0.6072, 0.5163, 0.1211], ["O", 0.0188, 0.4292, 0.7573], ["N", 0.6137, 0.9236, 0.2926], ["N", 0.0949, 0.277, 0.368], ["N", 0.2948, 0.5211, 0.9039], ["N", 0.8365, 0.511, 0.7416], ["B", 0.713, 0.9281, 0.3576], ["B", 0.51, 0.8571, 0.7474], ["B", 0.1477, 0.9156, 0.6224], ["N", 0.5133, 0.4531, 0.9209], ["Si", 0.7937, 0.6076, 0.8396], ["Si", 0.7442, 0.842, 0.7182], ["N", 0.1243, 0.1035, 0.2536], ["O", 0.5467, 0.2828, 0.5311], ["O", 0.2926, 0.2957, 0.6133], ["O", 0.2451, 0.9625, 0.0994], ["N", 0.6804, 0.32, 0.7866], ["N", 0.6779, 0.352, 0.2029], ["O", 0.1353, 0.3781, 0.9956], ["O", 0.0931, 0.2152, 0.6821], ["B", 0.5066, 0.718, 0.8892], ["Si", 0.3706, 0.531, 0.213], ["Si", 0.3885, 0.0162, 0.4255], ["Si", 0.0138, 0.3266, 0.6676]]}, "run_times": ["r²SCAN and HSE06 on the channel's crystal in our DFT code (8 atoms): 8 s on 16 vCPUs (Intel Xeon).", "melt, quench and vibrations of the glass with PET-MAD, 6 runs (134 atoms): 2,692 to 3,942 s each on 4 vCPUs (AMD EPYC).", "r²SCAN relaxation of the glass in our DFT code, 6 runs (134 atoms): 124 to 502 s each on 16 vCPUs (AMD EPYC, Intel Xeon).", "levels of the glass in our DFT code, once with HSE06 and twice with dielectric-dependent PBE0, 6 runs (134 atoms): 276 to 557 s each on 16 vCPUs (AMD EPYC, Intel Xeon).", "melt and quench of the insulator on the channel with PET-MAD, 10 runs (307 atoms): 1,153 to 1,946 s each on 16 vCPUs (AMD EPYC, Intel Xeon).", "r²SCAN relaxation of the stack in our DFT code, 10 runs (403 atoms): 193 to 441 s each on 16 vCPUs (AMD EPYC, Intel Xeon)."]}